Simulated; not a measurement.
{"formula": "Rb2KMg2Cl7", "space_group": "I4/mmm", "property": "orbital make-up of the electronic states", "method": {"name": "r²SCAN+rVV10, with Löwdin's projections of the states", "program": "our DFT code", "known_error": "In our tests on 61 crystals, our DFT code and VASP agreed within 0.05 eV on a centre and 1 point on a share nine times in ten, but another choice of orbitals often changes a share by 10 to 60% of itself, and typically moves a centre by 0.1 eV, or by 0.3 for an early metal's d and 0.7 for a metal's p."}, "notes": ["Our DFT code projects the states on free atoms' orbitals, made orthogonal by Löwdin's method, and our own script averages over energy, so counts and shares are approximate.", "A shell's centre is the mean energy of the middle 80% of its filled states, over all its element's atoms, and its marks are the means around their 10% and 90% points. Its count includes its share of the bonds, so a formally empty shell has one too.", "Energies are from the valence-band top, and states are counted down to −17 eV. A shell may have gaps between its marks, so its centre is a mean and needn't be a level. Weight in a distant band can pull a mark far out, and the centre too.", "The shares of the highest filled and the lowest empty state are means over any states that are degenerate with them. Those within 0.3 eV can differ, since a flatter band nearby can outweigh that state.", "These states are calculated without spin–orbit coupling, which would split Rb 4p.", "The remaining notes are on the crystal's structure and ground state.", "The gap of a halide in r²SCAN+rVV10 is typically 25 to 35% too narrow, by our tests."], "caution": "Some of these results are doubtful; see the notes after them.", "values": {"filled_shells": {"Rb 4p": {"electrons_per_atom": 6.0, "centre_eV": -8.58, "lower_mark_eV": -8.6, "upper_mark_eV": -8.5}, "K 3p": {"electrons_per_atom": 6.0, "centre_eV": -11.48, "lower_mark_eV": -11.5, "upper_mark_eV": -11.4}, "Cl 3p": {"electrons_per_atom": 5.8, "centre_eV": -1.3, "lower_mark_eV": -2.9, "upper_mark_eV": -0.4}}, "shares_within_0.3_eV_of_the_valence_band_top_percent": {"Cl 3p": 99, "the rest": 1}, "shares_within_0.3_eV_of_the_conduction_band_bottom_percent": {"Cl 3p": 3, "the rest": 97}, "shares_of_the_highest_filled_state_percent": {"Cl 3p": 100}, "shares_of_the_lowest_empty_state_percent": {"Cl 3p": 1, "the rest": 99}}, "structure": {"cell": {"a": 4.947, "c": 25.855}, "sites": [["Rb", "4e", 0, 0, 0.1821], ["K", "2a", 0, 0, 0], ["Mg", "4e", 0, 0, 0.403], ["Cl", "2b", 0, 0, 0.5], ["Cl", "4e", 0, 0, 0.3075], ["Cl", "8g", 0, 0.5, 0.0931]], "relaxed_in": "r²SCAN+rVV10", "starting_structure": "a calculated one from the Alexandria database"}, "ground_state": {"method": "r²SCAN+rVV10", "program": "our DFT code", "energy_above_hull_meV_per_atom": 10, "magnetic_order": "none"}, "notes_on_the_results": {"notes": ["The highest energy at which Rb 4p holds most of the states is −8.51 eV, and the next band begins 4.05 eV above that. The highest energy at which K 3p holds most of the states is −11.41 eV, and the next band begins 2.75 eV above that.", "The rest of the states lies in shells that aren't named, such as most elements' outer s, or in no orbital, as between the atoms. At the conduction-band bottom it is so large that the named shells are a poor description. Most metals' empty p shells aren't projected on, so their neighbours' counts and shares take in part of that weight."]}, "run_times": {"this_property": ["Our DFT code, r²SCAN+rVV10 single point with density of states (12 atoms, 5×5×5 k-mesh, 12×12×12 k-mesh for the density of states): 23 s on 16 vCPUs (Intel Xeon)."]}}